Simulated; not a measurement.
{"formula": "BaTe2O6", "space_group": "Cmcm", "property": "thermal expansion", "method": {"name": "the quasi-harmonic approximation to first order (Grüneisen's relation), by finite displacements in r²SCAN", "program": "The DFT code for the forces and stresses, with our own scripts for the phonons and their sums", "known_error": "In our test of r²SCAN on 31 insulators without moments, mostly simple and all bonded in three dimensions, the mean coefficient near 300 K was typically 9% from the measured one, and nine in ten were within 20%, while the seven whose axes were compared, all uniaxial, were typically 1 × 10⁻⁶/K off along an axis and 4 at worst, which a crystal that expands more may exceed."}, "notes": ["The phonons are frozen waves at 7 special wavevectors, in supercells of up to 72 atoms, with the crystal pulled and pushed by up to 0.8%.", "The modes and the stiffness are kept as at 0 K, so above 300 K a real crystal's coefficient usually rises further than these do.", "The full quasi-harmonic approximation, which lets the crystal soften as it swells, tends to overshoot in insulators. Here the full approximation takes each frequency as a straight line in the strain. In our test on seven cubic crystals, a fifth to a third of its rise over the first-order value came from that simplification.", "The listed modes are at the volume of 0 K, and their Grüneisen parameters are for pressure from all sides. A single mode's is less sure than a group's, above all at a low frequency.", "Left out are defects, melting and other changes of phase, and any anharmonicity beyond the modes' shift with strain.", "A mean coefficient is over the directions, and at one temperature unless a range is named. The bulk moduli are Reuss's bound. Those at 0 and 300 K are the static lattice's at those temperatures' volumes, so they have only the softening that comes from swelling. The modes are grouped by frequency, and their Grüneisen parameters are weighted by heat capacity. Those, the thermal pressures and any compliances are at the volume of 0 K with zero-point motion, and the mean coefficient is the thermal pressure over three times the modulus there.", "Wavevectors q are in the reciprocal axes of the conventional cell.", "The values leave out spin–orbit coupling.", "The remaining notes are on the crystal's structure and ground state.", "The gap in r²SCAN is typically 20 to 30% too narrow, by our tests."], "caution": "Some of these results are doubtful; see the notes after them.", "structure": {"cell": {"a": 5.598, "b": 12.87, "c": 7.363}, "sites": [["Ba", "4c", 0, 0.2796, 0.25], ["Te", "4a", 0, 0, 0], ["Te", "4c", 0, 0.5852, 0.25], ["O", "4c", 0, 0.7272, 0.25], ["O", "4c", 0, 0.953, 0.25], ["O", "16h", 0.2362, 0.1051, 0.0449]], "relaxed_in": "r²SCAN", "starting_structure": "a calculated one from the Materials Project"}, "values": {"mean_linear_expansion_at_300_K_1e-6_per_K": 13.5, "expansion_by_axis_at_300_K_1e-6_per_K": {"a": 10.3, "b": 24, "c": 5.6}, "thermal_pressure_by_axis_at_300_K_MPa_per_K": {"a": 3.3, "b": 3.0, "c": 3.1}, "compliances_at_0_K_per_TPa": {"S11": 6.01, "S22": 10.9, "S33": 4.98, "S12": -1.24, "S13": -1.85, "S23": -1.21}, "mean_linear_expansion_by_temperature_1e-6_per_K": {"100 K": 9.4, "200 K": 12.1, "300 K": 13.5, "400 K": 14.2, "500 K": 14.6, "700 K": 15.0, "1000 K": null, "1300 K": null}, "mean_linear_expansion_from_300_to_1000_K_1e-6_per_K": null, "fully_quasi_harmonic_expansion_at_300_K_1e-6_per_K": 15.0, "mean_gruneisen_parameter_at_300_K": 1.4, "mean_frequency_by_third_of_the_modes_cm-1": {"lowest": 102, "middle": 304, "highest": 610}, "gruneisen_parameter_by_third_of_the_modes": {"lowest": 2.4, "middle": 0.7, "highest": 0.7}, "part_of_mean_expansion_by_third_of_the_modes_1e-6_per_K": {"lowest": 9.6, "middle": 2.4, "highest": 1.5}, "thermal_pressure_at_300_K_MPa_per_K": 3.0, "zero_point_swelling_percent_of_volume": 0.72, "volume_at_300_K_Å3_per_atom": 14.97, "density_at_300_K_g_per_cm3": 6.02, "static_bulk_modulus_GPa": 78, "bulk_modulus_at_0_K_GPa": 75, "bulk_modulus_at_300_K_GPa": 72, "heat_capacity_at_constant_pressure_at_300_K_J_per_K_mol_atoms": 19.7, "specific_heat_at_300_K_J_per_g_K": 0.363, "calculated_wavevectors": [{"at": "q = (0, 0, 1/4)", "percent_of_zone": 6.2, "modes_as_cm-1_and_gruneisen_parameter": [[24, 5.2], [33, 1.9], [53, 3.8], [57, 3.2], [57, 4.0], [64, 4.5], [70, 2.9], [75, 2.9], [77, 0.3], [97, 3.3], [108, 1.7], [120, 1.4], [122, 1.3], [137, 1.2], [147, 1.0], [157, 0.8], [164, 1.1], [176, 0.59], [184, 0.76], [224, 1.27], [235, 0.55], [237, 0.44], [268, 0.62], [277, 1.33], [277, 0.74], [285, 0.97], [294, 0.71], [310, 0.27], [320, 0.41], [322, 0.7], [345, 0.5], [357, 0.96], [368, 0.8], [379, 0.67], [409, 0.42], [414, 0.43], [417, 0.85], [417, 0.82], [448, 0.62], [499, 0.56], [529, 0.57], [533, 0.63], [579, 0.82], [580, 0.84], [611, 0.9], [611, 0.84], [613, 0.83], [655, 0.82], [678, 0.67], [680, 0.6], [780, 0.83], [791, 0.48], [792, 0.45], [792, 0.77]]}, {"at": "q = (0, 1/2, 1/4)", "percent_of_zone": 12.5, "modes_as_cm-1_and_gruneisen_parameter": [[35, 1.4], [42, 2.3], [50, 5.9], [52, 4.1], [55, 4.5], [68, 2.9], [71, 3.3], [79, 1.7], [80, 2.5], [99, 2.9], [109, 1.9], [120, 1.1], [121, 1.3], [138, 1.1], [146, 0.9], [155, 0.8], [164, 1.1], [176, 0.61], [181, 0.62], [225, 1.3], [233, 0.55], [238, 0.47], [266, 0.6], [274, 0.63], [275, 1.27], [288, 0.97], [293, 0.73], [310, 0.26], [320, 0.46], [321, 0.69], [328, 0.43], [357, 0.94], [369, 0.81], [381, 0.69], [405, 0.48], [409, 0.41], [416, 0.83], [418, 0.83], [449, 0.6], [484, 0.55], [505, 0.59], [545, 0.58], [577, 0.82], [578, 0.83], [611, 0.9], [612, 0.84], [614, 0.84], [647, 0.8], [670, 0.72], [694, 0.63], [756, 0.88], [789, 0.5], [792, 0.64], [798, 0.47]]}, {"at": "q = (0, 1, 1/4)", "percent_of_zone": 6.2, "modes_as_cm-1_and_gruneisen_parameter": [[40, 3.6], [45, 1.7], [46, 2.9], [47, 6.1], [65, 4.7], [66, 2.7], [71, 3.5], [82, 2.2], [87, 3.2], [101, 2.5], [110, 2.1], [117, 0.8], [121, 1.4], [138, 1.0], [144, 0.9], [152, 0.7], [164, 1.1], [176, 0.66], [178, 0.4], [226, 1.34], [231, 0.57], [239, 0.49], [264, 0.61], [270, 0.51], [274, 1.24], [290, 0.94], [292, 0.76], [310, 0.26], [319, 0.5], [319, 0.48], [320, 0.68], [357, 0.91], [369, 0.82], [380, 0.68], [404, 0.4], [405, 0.52], [415, 0.83], [418, 0.83], [451, 0.59], [474, 0.56], [506, 0.6], [543, 0.55], [576, 0.81], [576, 0.83], [610, 0.91], [613, 0.84], [615, 0.84], [645, 0.81], [671, 0.76], [696, 0.6], [748, 0.9], [788, 0.56], [792, 0.65], [799, 0.37]]}, {"at": "q = (1/4, 1/4, 1/4)", "percent_of_zone": 25.0, "modes_as_cm-1_and_gruneisen_parameter": [[42, 5.7], [43, 5.8], [53, 3.7], [61, 4.0], [66, 2.9], [69, 3.0], [80, 2.4], [83, 2.3], [101, 2.1], [102, 2.1], [116, 1.2], [124, 1.1], [130, 0.9], [140, 1.4], [145, 0.9], [151, 1.6], [163, 0.9], [166, 1.1], [174, 0.79], [212, 0.61], [243, 0.47], [249, 0.83], [255, 0.65], [265, 0.69], [284, 0.7], [285, 0.78], [294, 0.55], [297, 0.82], [324, 0.46], [325, 0.45], [348, 0.66], [366, 0.98], [381, 0.81], [384, 0.73], [396, 0.75], [411, 0.66], [428, 0.57], [434, 0.59], [463, 0.6], [480, 0.63], [489, 0.61], [519, 0.59], [588, 0.84], [596, 0.81], [612, 0.84], [619, 0.86], [626, 0.85], [663, 0.7], [669, 0.7], [681, 0.64], [757, 0.89], [789, 0.57], [791, 0.42], [792, 0.63]]}, {"at": "q = (1/4, 3/4, 1/4)", "percent_of_zone": 25.0, "modes_as_cm-1_and_gruneisen_parameter": [[45, 7.4], [50, 5.4], [54, 1.6], [59, 3.0], [67, 4.1], [74, 3.1], [77, 2.3], [83, 3.3], [97, 1.1], [103, 2.3], [116, 1.3], [123, 1.1], [129, 0.8], [142, 1.5], [142, 0.9], [149, 1.5], [164, 0.9], [165, 0.9], [175, 0.77], [211, 0.58], [243, 0.47], [250, 0.85], [256, 0.64], [260, 0.68], [286, 0.76], [287, 0.76], [293, 0.59], [298, 0.75], [325, 0.43], [325, 0.58], [344, 0.53], [366, 0.97], [381, 0.85], [387, 0.78], [393, 0.63], [402, 0.71], [420, 0.55], [431, 0.57], [464, 0.62], [468, 0.63], [491, 0.63], [526, 0.58], [587, 0.83], [593, 0.82], [615, 0.85], [620, 0.85], [627, 0.84], [652, 0.7], [672, 0.74], [680, 0.63], [749, 0.89], [787, 0.53], [790, 0.66], [796, 0.41]]}, {"at": "q = (1/2, 1/2, 1/4)", "percent_of_zone": 12.5, "modes_as_cm-1_and_gruneisen_parameter": [[46, 6.9], [48, 6.8], [66, 2.1], [67, 3.0], [71, 3.1], [72, 3.0], [84, 2.7], [87, 1.7], [98, 1.6], [111, 0.8], [125, 2.5], [126, 1.5], [133, 1.4], [145, 1.3], [147, 0.9], [149, 0.8], [163, 1.5], [167, 1.4], [175, 1.01], [196, 0.86], [231, 0.85], [247, 0.75], [248, 0.49], [257, 0.62], [268, 0.76], [283, 0.6], [298, 0.69], [306, 0.5], [310, 0.68], [333, 0.75], [334, 0.72], [369, 0.92], [374, 0.69], [379, 0.8], [404, 0.53], [416, 0.55], [444, 0.64], [453, 0.64], [470, 0.66], [471, 0.59], [480, 0.69], [497, 0.53], [595, 0.85], [611, 0.85], [617, 0.86], [630, 0.84], [636, 0.8], [647, 0.63], [671, 0.63], [673, 0.73], [750, 0.89], [785, 0.76], [789, 0.4], [793, 0.47]]}, {"at": "q = (1/2, 0, 1/4)", "percent_of_zone": 12.5, "modes_as_cm-1_and_gruneisen_parameter": [[47, 6.8], [47, 7.0], [63, 2.4], [67, 2.9], [71, 2.2], [72, 3.6], [85, 2.3], [87, 2.3], [98, 1.5], [111, 0.9], [126, 2.5], [126, 1.5], [133, 1.3], [145, 1.3], [147, 0.8], [149, 0.8], [163, 1.4], [167, 1.4], [175, 1.04], [196, 0.84], [231, 0.84], [248, 0.75], [248, 0.49], [257, 0.62], [268, 0.76], [283, 0.6], [298, 0.69], [306, 0.53], [311, 0.65], [332, 0.69], [334, 0.75], [368, 0.89], [376, 0.8], [379, 0.77], [401, 0.47], [416, 0.57], [447, 0.67], [452, 0.63], [469, 0.61], [474, 0.64], [478, 0.7], [496, 0.52], [595, 0.85], [609, 0.86], [618, 0.85], [630, 0.84], [636, 0.8], [649, 0.63], [665, 0.63], [677, 0.73], [751, 0.89], [786, 0.48], [787, 0.73], [794, 0.4]]}]}, "measured": ["Measured: bulk modulus 88 GPa (synchrotron X-ray diffraction in a diamond-anvil cell)."], "ground_state": {"method": "r²SCAN", "program": "dft", "energy_above_hull_meV_per_atom": 0, "magnetic_order": "none"}, "notes_on_the_results": {"notes": ["As a check, a set that samples the zone more coarsely (2 special wavevectors, in supercells of up to 36 atoms) gives a mean coefficient of 13.1 × 10⁻⁶/K and a mean Grüneisen parameter of 1.36, both at 300 K. Along an axis the two sets' coefficients differ by up to 0.9 × 10⁻⁶/K. Both sets were chosen by the learned potentials PET-MAD and PET-OMat, which give 16.7 and 16.1 × 10⁻⁶/K for the mean coefficient at 300 K, on structures that the potentials relaxed and DFT didn't.", "By 1000 K its length along an axis has changed by over 1.7%, beyond which this first-order theory isn't trusted. At face value, and if the crystal stays solid, its mean coefficients in 10⁻⁶/K are 15.2 at 1000 K, 15.3 at 1300 K and an average of 14.7 from 300 to 1000 K, none of which is counted as a result.", "In the coarser set of wavevectors, the Grüneisen parameters of the groups of modes differ by up to 0.13, and their mean frequencies by up to 1%.", "No mode at these wavevectors has a negative Grüneisen parameter.", "In DFT the crystal has no imaginary mode at the wavevectors that were calculated for these numbers, near the volume that zero-point motion gives it. It is stable throughout the zone in the learned potentials PET-MAD and PET-OMat, on structures that the potentials relaxed and DFT didn't. But in the learned potential PET-OMAD, which relaxes the structure in place of DFT, the crystal has an imaginary mode of 34i cm⁻¹ at rest or under a slight strain. None of the distortions that DFT tried, which a separate search in learned potentials chose and which were frozen in with nothing relaxed, lowers its energy by as much as 0.3 meV per atom. If it has a very soft mode after all, so few wavevectors miss what that adds.", "A separate calculation of its harmonic spectrum, by frozen waves, found no imaginary mode at its own wavevectors."]}, "run_times": {"this_property": ["The learned potential PET-OMAD, relaxation, and quasi-harmonic phonons in supercells (18-atom unit cell): 4.4 min on 4 vCPUs (AMD EPYC).", "The learned potential PET-MAD, relaxation, and quasi-harmonic phonons in supercells (18-atom unit cell): 7.2 min on 4 vCPUs (AMD EPYC).", "The learned potential PET-OMat, relaxation, and quasi-harmonic phonons in supercells (18-atom unit cell): 4.4 min on 4 vCPUs (AMD EPYC).", "The learned potential PET-MAD, search for soft phonons and shears in small supercells, with nothing relaxed (18-atom unit cell, 6 irreducible q-points): 69 s on 4 vCPUs (AMD EPYC).", "The learned potential PET-OMat, search for soft phonons and shears in small supercells, with nothing relaxed (18-atom unit cell, 6 irreducible q-points): 53 s on 4 vCPUs (AMD EPYC).", "r²SCAN single point (36 atoms, 16 k-points): 11 s on 4 vCPUs (AMD EPYC 9R45).", "r²SCAN single point, 3 runs (18 atoms, 160 k-points): 10 to 12 s each on 16 vCPUs (AMD EPYC), summing to 34 s.", "r²SCAN single point, 32 runs: from 10 s (18 atoms, 96 k-points) to 23 s (36 atoms, 16 k-points) on 4 vCPUs (AMD EPYC), summing to 7.2 min.", "r²SCAN single point, 834 runs: from 11 s (36 atoms, 32 k-points) to 72 s (72 atoms, 24 k-points) on 16 vCPUs, summing to 8.3 h.", "Together these used 134 vCPU-hours."]}}